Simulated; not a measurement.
{"step": "Al(C2H5)2Cl* → Al(C2H5)2* + Cl*", "face": "η₂-CuAl(001)", "about": "Part of a network of reactions for the thermal atomic layer deposition of CuAl on itself. The slab was cut from the crystal at rev-vdW-DF2's lattice (a = 12.064, b = 4.085, c = 6.914 Å), and is 11.3 Å thick, with its lowest 70% of atoms held and Al and Cu outermost. That cell is monoclinic, with β = 124.9°. In rev-vdW-DF2 it had the lowest surface energy of 43 endings of 6 low-index faces that aren't polar, each in its smallest cell, at chemical potentials midway between those of the film's equilibria with its two neighbouring solids. In rev-vdW-DF2's tests of this slab with Cl, CO and an adatom, a finer k-mesh than the energies' moved an energy of adsorption by up to 0.02 eV (1.6%), a wider cell (where the site was the same) by 0.01 eV (1.1%), and more held layers by 0.05 eV (3.6%), where the percentages are of those energies' mean size. The film is taken to be this form of the crystal, though it may grow in another, or be amorphous.", "method": "Plane-wave PAW DFT in our DFT code. rev-vdW-DF2 made the structures and vibrations, from starts that learned potentials proposed, and r²SCAN+rVV10, optB88-vdW and RPBE are single points on those structures. optB88-vdW is close kin to rev-vdW-DF2, so their agreement shows little, and RPBE has no dispersion, so it binds large fragments too weakly. A star marks what is adsorbed. Each fragment is alone in its cell on a clean face, where a film that grows is crowded and rough. Energies are electronic, with no zero-point energy unless they say so. The slab is Al60Cu55, with its lowest 80 atoms held, in a cell of 1.23 nm² by 30 Å, with a dipole correction. Its k-mesh is 2×2 shifted for structures and 3×3 shifted for energies, which are extrapolated from a Gaussian smearing of 0.2 eV. Each energy had a search for lower electronic states. rev-vdW-DF2's also tested for a magnet, and the other methods have spin only where it found one. Wavenumbers are with the slab held still, so by the reduced mass the stretch of a bond to one of its atoms is too low, by up to about half where that atom is much the lighter. Reactants and products are each at their lowest found, and apart, from runs that aren't among those timed here. Free molecules and solids were relaxed in rev-vdW-DF2 too, in cells and meshes of their own, and each method has one cutoff for them and the slab. Atoms count as bonded within 1.22 times the sum of their covalent radii plus 0.1 Å, and hollows of different stacking aren't told apart.", "search": "The learned potential PET-MAD began 54 scans and 120 guesses with the bonds half made, and refined the lowest, which it also tried at 72 other places. Another learned potential climbed from 32 copies of the lowest tops. DFT tried 4 of the lowest paths, and a lower one may exist. Moves between sites and conformers are taken to be faster than the step. One calculator jumped between all these structures, which is the likely cause of any warning on its trajectory's energy. This is a second and harder search, whose top is given in place of the first one's.", "known_errors": ["Against 15 barriers of small molecules on Ru, Rh, Ir and NiAl, derived from measurements (three are those of functionals that match molecular beams, one of them RPBE), the mean absolute error was 0.41 eV (46% of the mean size) in rev-vdW-DF2, 0.50 (55%) in r²SCAN+rVV10, 0.35 (39%) in optB88-vdW and 0.16 (18%) in RPBE. On average rev-vdW-DF2 put the 7 from the gas 0.56 eV (77%) too low, the 5 splittings on the surface 0.29 eV (31%) too low and the 3 recombinations 0.28 eV (22%) too high. In rev-vdW-DF2, 29 differences between them of over 0.2 eV (0.87 on average) were 58% off, and 86% had the right sign. So rev-vdW-DF2 missed our pass mark (0.2 eV and 25%, with differences under 50% off and 85% right in sign). RPBE met it. Trends between faces are barely tested. No measured case had a halogen, a precursor or a large ligand, or was on Mo or a silicide.", "In all 26 whole reactions that were checked against tabulated enthalpies (of metal halides, carbonyls and RuO₄), all four methods put the way from the gaseous precursor to the film too far uphill, by a mean 1.6 to 1.9 eV a molecule (47% to 57% of the mean size). Their spread doesn't show this error, and how it's shared among the steps is unknown.", "A random 162 steps were searched again on PET-MAD alone, about three times as hard and from another seed. In rev-vdW-DF2 its top was over 0.1 eV lower (about 14% of a typical barrier) in 24, and that much higher in 11. Only 10 of the lower ones were converged saddles that lead to the products, and those were at most 0.5 eV lower.", "As a test of the program alone, VASP made r²SCAN+rVV10 single points on the same structures for 1099 steps of smaller fragments without spin. Its barriers differed from our DFT code's by a mean 0.004 eV (0.6% of their mean size), and by at most 0.03."], "outcome": "The top is a saddle that was converged on DFT's forces, with a negative curvature along its mode. DFT relaxations from its two sides gave the structures before and after it. Those could stop at 0.05 eV/Å, so either may be a shelf and no true minimum.", "top_above_the_reactants_eV": {"rev-vdW-DF2": 0.5, "r²SCAN+rVV10": 0.59, "optB88-vdW": 0.49, "RPBE": 0.35, "range": "0.24 eV, 50% of their mean size (0.10 eV without RPBE)"}, "top_above_the_free_molecule_eV": {"rev-vdW-DF2": -1.29, "r²SCAN+rVV10": -1.43, "optB88-vdW": -1.36, "RPBE": -0.36, "range": "1.07 eV, 96% of their mean size (0.14 eV without RPBE)", "signs": "agree"}, "reaction_energy_eV": {"rev-vdW-DF2": 0.16, "r²SCAN+rVV10": 0.26, "optB88-vdW": 0.15, "RPBE": 0.12, "range": "0.14 eV, 81% of their mean size (0.11 eV without RPBE)", "signs": "agree"}, "rates": {"about": "By transition-state theory, at kT/h over the highest in free energy of the top and the two sides, with no tunnelling, diffusion or count of equivalent paths. Where two fragments meet, a constant is per site, and is to be multiplied by both coverages. The adsorbate's atoms vibrate harmonically on a rigid slab, with imaginary modes and those under 50 cm⁻¹ raised to that, which understates the entropy of what is loosely bound.", "°C": [200, 300, 400], "forward": {"rev-vdW-DF2_zero_point_change_to_the_top_eV": -0.01, "rev-vdW-DF2_prefactor_over_the_top_at_300_°C_per_s": "8.7e+12", "log10_rate_constant_per_s": {"rev-vdW-DF2": [7.7, 8.6, 9.3], "r²SCAN+rVV10": [6.8, 7.9, 8.6], "optB88-vdW": [7.8, 8.7, 9.3], "RPBE": [9.3, 10.0, 10.4], "range": [2.5, 2.1, 1.8], "range_without_RPBE": [1.0, 0.8, 0.7]}}, "backward": {"rev-vdW-DF2_zero_point_change_to_the_top_eV": 0.0, "rev-vdW-DF2_prefactor_over_the_top_at_300_°C_per_s": "4.3e+12", "log10_rate_constant_per_s": {"rev-vdW-DF2": [9.0, 9.6, 10.1], "r²SCAN+rVV10": [9.2, 9.8, 10.2], "optB88-vdW": [9.0, 9.6, 10.1], "RPBE": [10.2, 10.7, 11.0], "range": [1.2, 1.1, 0.9], "range_without_RPBE": [0.2, 0.2, 0.1]}}, "from_the_gas": {"about": "Of an ideal gas that is trapped at every collision, and then either leaves or takes this step, on 15 sites a nm².", "collisions_per_site_and_s_at_10_Pa": [7400.0, 6700.0, 6200.0], "log10_chance_per_collision": {"rev-vdW-DF2": [0.0, 0.0, 0.0], "r²SCAN+rVV10": [0.0, 0.0, 0.0], "optB88-vdW": [0.0, 0.0, 0.0], "RPBE": [-1.7, -2.3, -2.6], "range": [1.7, 2.3, 2.6], "range_without_RPBE": [0.0, 0.0, 0.0]}}}, "in_rev-vdW-DF2": {"apart": {"Al(C2H5)2Cl*": "Al to 2 Al and 1 Cu; C to 1 Al; Cl to 1 Al", "Al(C2H5)2*": "Al to 3 Al and 2 Cu; C to 1 Al", "Cl*": "Cl to 1 Al"}, "along_the_path": {"before": {"eV_against_the_top_on_the_structures_mesh": -0.5, "parting_Al1–Cl16_Å": 2.38, "bonded": "Al to 2 Al and 1 Cu; C to 1 Al; Cl to 1 Al"}, "top": {"eV_against_the_top_on_the_structures_mesh": 0.0, "parting_Al1–Cl16_Å": 4.64, "bonded": "Al to 2 Al and 2 Cu; C to 1 Al; Cl to 1 Al"}, "after": {"eV_against_the_top_on_the_structures_mesh": -0.04, "parting_Al1–Cl16_Å": 5.25, "bonded": "Al to 2 Al and 1 Cu; C to 1 Al; Cl to 1 Al"}}, "at_the_top": {"bonds_to_the_slab_Å": {"Al1–Al(s)": [2.5, 2.62], "Al1–Cu(s)": [2.7, 2.75], "C2–Al(s)": [2.22], "Cl16–Al(s)": [2.19]}, "own_bonds_Å": {"Al1–C2": 2.14, "C2–C5": 1.53, "Al1–C9": 1.98, "C9–C12": 1.53}, "bader_charge_e": -0.86, "bader_charges_e": {"Al1": 1.51, "C2": -0.9, "C5": 0.02, "C9": -0.65, "C12": 0.03, "Cl16": -0.84}, "work_function_eV": {"clean": 4.09, "with_it": 4.16}, "d_band_centre_of_the_bonded_atoms_when_clean_eV": -3.45, "largest_move_of_a_slab_atom_Å": 0.35, "wavenumbers_cm-1": "33i 21 54 59 63 71 77 102 142 167 173 223 230 280 284 319 416 490 594 603 874 900 933 939 981 983 1160 1171 1196 1209 1354 1361 1367 1396 1429 1438 1447 1456 2845 2907 2917 2922 2926 2957 2973 2980 2986 2992", "structure_Å": "Al1 0.00 0.00 1.95; C2 1.14 1.77 2.31; H3 1.95 2.33 1.80; H4 1.75 1.15 3.00; C5 0.25 2.77 3.07; H6 -0.50 2.26 3.70; H7 0.84 3.43 3.72; H8 -0.31 3.40 2.36; C9 -0.42 -0.83 3.70; H10 -0.75 -1.86 3.47; H11 -1.30 -0.32 4.12; C12 0.74 -0.85 4.70; H13 0.47 -1.38 5.62; H14 1.64 -1.34 4.28; H15 1.04 0.17 4.99; Cl16 4.62 -0.06 2.37; Al(s) -0.71 -1.23 -0.26; Cu(s) 1.69 -0.97 0.01; Cu(s) -1.67 0.99 0.08; Al(s) 0.90 1.45 0.13; Al(s) 4.26 -0.74 0.32"}}, "notes": ["No barrier was sought between the gas and its adsorbed state."], "run_times": ["a search for a fragment's poses with the learned potential PET-MAD (131 atoms): 2,998 s on 16 vCPUs (Intel Xeon 6975P-C).", "a search for a step's saddles with the learned potential PET-MAD (131 atoms): 4,775 s on 16 vCPUs (Intel Xeon Platinum 8259CL).", "rev-vdW-DF2 search for a saddle and its ends in our DFT code, with the learned potential PET-MAD choosing the steps, 2 runs (131 atoms): 337 to 2,155 s each on 16 vCPUs (AMD EPYC 9755).", "rev-vdW-DF2 relaxation of a slab in our DFT code (115 atoms): 109 s on 16 vCPUs (Intel Xeon).", "rev-vdW-DF2 single point on a slab in our DFT code, with a search for lower electronic states, 3 runs (115 to 131 atoms): 36 to 1,026 s each on 16 vCPUs (AMD EPYC, AMD EPYC 9755).", "r²SCAN+rVV10 single point on a slab in our DFT code, with a search for lower electronic states, 2 runs (115 to 131 atoms): 228 to 512 s each on 16 vCPUs (AMD EPYC, AMD EPYC 9755).", "optB88-vdW single point on a slab in our DFT code, with a search for lower electronic states, 2 runs (115 to 131 atoms): 135 to 178 s each on 16 vCPUs (AMD EPYC 9755, Intel Xeon).", "RPBE single point on a slab in our DFT code, with a search for lower electronic states, 2 runs (115 to 131 atoms): 85 to 120 s each on 16 vCPUs (AMD EPYC, AMD EPYC 9755).", "searches for saddles and their ends with a learned potential, and not DFT (131 atoms): 24 s on one shared H100.", "rev-vdW-DF2 force constants of an adsorbate by finite differences in our DFT code, 3 runs (131 atoms): 1,325 to 1,638 s each on 16 vCPUs (AMD EPYC 9755)."]}